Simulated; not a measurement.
{"formula": "Ca4PdN2", "space_group": "Cmcm", "property": "point defect", "of": {"defect": "C on N's site"}, "method": {"name": "r²SCAN supercell at one k-point, searched from several starting structures in PBEsol, corrected for its size, and set against HSE06's band edges", "program": "VASP 6.6.1, with our DFT code for the band edges and the permittivity, and pydefect 0.10.1 for the correction", "known_error": "Twenty-four acceptors' levels were 0.26 eV from measured ones on average, and mostly too deep; formation energies were 0.5 eV off for Schottky and Frenkel pairs, nearly all in halides, and a like calculation of neutral oxygen vacancies was 0.8 eV off."}, "notes": ["Charges from +3 to −1 were calculated, in a supercell of 70 atoms whose images lie 11.0 Å apart. There, at one mean-value k-point, away from Γ, VASP relaxed 19 defect structures with PBEsol, and then, with r²SCAN, the best at each charge that the defect held. A relaxation stops, often at its first step in the second functional, once it is predicted to gain under 4 meV more in the first or 8 meV in the second, and that gain is counted. One that runs out of steps may have up to 50 meV left. The size correction (after Kumagai and Oba) uses a static permittivity of 20 to 34 by axis."], "caution": "Some of these results are doubtful; see the notes after them.", "values": {"host_band_gap_eV": 0.76, "stable_charges": null, "transition_levels": [{"charges": "+3/+2", "above_valence_band_eV": null, "below_conduction_band_eV": null}, {"charges": "+2/+1", "above_valence_band_eV": null, "below_conduction_band_eV": null}, {"charges": "+1/-1", "above_valence_band_eV": 0.73, "below_conduction_band_eV": 0.03}], "formation_energy_with_fermi_level_at_valence_band_top_eV": {"+3": 1.37, "+2": null, "+1": 2.02, "-1": 3.48}, "formation_energy_with_fermi_level_in_mid_gap_eV": null, "growth_for_these_energies": {"favours_the_defect": "most", "chemical_potentials_from_elements_at_0_K_eV": {"C": -0.8, "N": -1.45}, "in_equilibrium_with": ["the phases into which the crystal would decompose, in its place", "solid Ca₂N from the Materials Project", "solid Ca₃N₂ from the Materials Project", "solid Ca₄(CN₂)N₂ from the Materials Project"]}}, "structure": {"cell": {"a": 3.675, "b": 12.082, "c": 12.311}, "sites": [["Ca", "4a", 0, 0, 0], ["Ca", "4c", 0, 0.4398, 0.25], ["Ca", "8f", 0, 0.2617, 0.5999], ["Pd", "4c", 0, 0.1223, 0.25], ["N", "8f", 0, 0.3637, 0.0697]], "relaxed_in": "r²SCAN", "starting_structure": "a calculated one from the Alexandria database"}, "ground_state": {"method": "r²SCAN", "program": "our DFT code", "energy_above_hull_meV_per_atom": 66, "magnetic_order": "none"}, "notes_on_the_results": {"notes": ["Aligned by the mean electrostatic potential, HSE06's valence-band top lies 0.01 eV below r²SCAN's, and its conduction-band bottom 0.02 eV above r²SCAN's, whose gap is 0.73 eV with the supercell's settings. Unless it is said below, a deep level stays put while those edges move, so its depth changes by that edge's shift.", "The level (+2/+1) isn't settled: at a charge of +2, its electron might trap itself in so polar a crystal, and no distortion that would trap it was calculated. The charge of +1 may not be stable at all, since the state at a charge of +2 may lie lower. The level (+1/−1) is where those two charges cross, but the charge 0 may be stable between them, since not every starting structure settled in the search for a distortion that traps its electron. The charge of −1 may not be stable at all, since the state at a charge of 0 may lie lower. At a charge of +1 the electron has a wide orbital made of the band's own states, so that electron's energy is counted from the conduction-band bottom, and moves with it from r²SCAN to HSE06.", "At a charge of −1, it has 6 Ca at 2.47 to 2.65 Å, where N had 6 Ca at 2.40 to 2.61 Å. At a charge of +1, it has 1 N at 1.24 Å and 3 Ca at 2.60 to 2.63 Å, where N had 6 Ca at 2.40 to 2.61 Å (of which 3 Ca are now 2.67 to 3.00 Å away), and one N atom has moved 2.7 Å towards the defect's site. At a charge of +3, it has 1 N at 1.20 Å and 1 Ca at 2.55 Å, where N had 6 Ca at 2.40 to 2.61 Å (of which 5 Ca are now 2.66 to 3.22 Å away), and lies 0.3 Å off the site, and one N atom has moved 2.8 Å towards the defect's site.", "These energies put the crystal 66 meV per atom above its competing phases of other formulas, so it is taken as level with them, which narrows the chemical potentials' range or fixes them.", "This method has missed carriers that trap themselves on low-spin Co in its oxides, so it may miss one on Pd here, and a level near a band edge may in truth be deeper. Not every starting structure settled in the search for a distortion that traps an electron at a charge of +1, so a lower state at a charge of 0 may have been missed.", "These further numbers aren't settled. States at a charge of +2 and 0 aren't counted, since a carrier might trap itself more deeply. If they are counted, then by r²SCAN's own states, at +3, +2, +1, 0 and −1, (+3/+2) lies 0.01 eV inside the valence band, (+2/+1) lies 0.10 eV below the conduction-band bottom and (+1/0) lies 0.18 eV inside the conduction band. A carrier in a wide orbital is counted from its band edge there, and moves with it from r²SCAN to HSE06. The energy of so spread an electron depends on the cell. At its one k-point, the perfect crystal's lowest empty level lies 0.20 eV above the conduction-band bottom. The formation energy in mid-gap is then 2.12 eV, under the conditions of growth that favour the defect most.", "There is only a bound on the energy at a charge of +2, so the levels on either side aren't settled, and nor is the energy in mid-gap.", "These numbers aren't settled, and are only for information. The charges that came out stable are +3, +1 and −1. With the Fermi level at the valence-band top, the formation energy came out at 2.00 eV or less at a charge of +2. A bound isn't a run's energy, but that of the next charge with a weakly bound carrier added. Counted from the valence-band top, the runs put the level (+3/+1) at 0.33 eV. In mid-gap the formation energy came out at 2.40 eV.", "N₂ is taken as no richer than at 1000 K and 1 bar, and all else is at 0 K. No growth is in equilibrium with so unstable a crystal. Its own atoms' chemical potentials are on average 0.07 eV higher than those that are used, and one element's may be many times that, which would shift the formation energies, but not the levels.", "The level (+1/−1) lies so near the conduction-band bottom that the charge −1 may not be stable. Only the nearest neighbours are listed, so longer bonds may be left out.", "The remaining notes are on the crystal's structure and ground state.", "At its size, the gap in r²SCAN is typically 20 to 40% too narrow, by our tests, and can be under half the real one."]}, "run_times": {"this_property": ["Our DFT code, r²SCAN single point (14 atoms, 40 k-points): 12 s on 4 vCPUs (Intel Xeon).", "Our DFT code, HSE06 single point with band energies (14 atoms, 96 k-points, bands at 3 k-points): 3.8 min on 16 vCPUs (AMD EPYC).", "Our DFT code, HSE06 single point (14 atoms, 96 k-points): 2.5 min on 16 vCPUs (Intel Xeon).", "Our DFT code, r²SCAN single point with band energies (14 atoms, 96 k-points, bands at 4 k-points): 19 s on 4 vCPUs (Intel Xeon).", "Our DFT code, r²SCAN DFPT Γ-point phonons, permittivity and Born charges with their ground state (14 atoms, 80 k-points, 270-point k-mesh for the density and further k-points of its own for the field's response): 3.0 min on 16 vCPUs (Intel Xeon).", "pydefect, finite-size charge corrections, 19 runs: 2 to 3 s each on 4 vCPUs, summing to 43 s.", "Its runs, timed or not, include those on the perfect crystal, and any on an element, but not those behind its hull of competing phases."]}}